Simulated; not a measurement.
{"formula": "Ba2YAlSe5", "space_group": "P-1", "property": "point defect", "of": {"defect": "Al on Y's site"}, "method": {"name": "r²SCAN+rVV10 supercell at one k-point, searched from several starting structures in PBEsol, corrected for its size, and set against HSE06's band edges", "program": "VASP 6.6.1, with our DFT code for the band edges and the permittivity, and pydefect 0.10.1 for the correction", "known_error": "This sort of defect wasn't checked systematically, but donors' levels deeper than 0.1 eV were 0.4 eV from measured ones on average, and anion vacancies' 0.6 eV, and localised holes were up to 0.8 eV too deep; formation energies were 0.5 eV off for Schottky and Frenkel pairs, nearly all in halides, and a like calculation of neutral oxygen vacancies was 0.8 eV off."}, "notes": ["Charges from +4 to −2 were calculated, in a supercell of 54 atoms whose images lie 10.6 Å apart. There, at one mean-value k-point, away from Γ, VASP relaxed 25 defect structures with PBEsol, and then, with r²SCAN+rVV10, the best at each charge that the defect held. A relaxation stops, often at its first step in the second functional, once it is predicted to gain under 4 meV more in the first or 8 meV in the second, and that gain is counted. One that runs out of steps may have up to 50 meV left. The size correction (after Kumagai and Oba) uses a static permittivity of 11.5 to 12.5 by axis.", "An electron that might trap itself beside it wasn't sought. Only the nearest neighbours are listed, so longer bonds may be left out. HSE06 often makes so wide a gap too narrow, by a few tenths of an eV or, in the widest, by over 2 eV, so levels may lie further from one edge or both than is given, and one just inside the true gap may be missed. The edges' error also passes into the formation energies of charged states, and of those with a shallow or localised carrier.", "The remaining notes are on the crystal's structure and ground state.", "The gap in r²SCAN+rVV10 is typically 20 to 30% too narrow, by our tests."], "values": {"host_band_gap_eV": 2.53, "stable_charges": [1, 0], "transition_levels": [{"charges": "+1/0", "above_valence_band_eV": 0.31, "below_conduction_band_eV": 2.22, "kind": "hole localised at the defect"}], "formation_energy_with_fermi_level_at_valence_band_top_eV": {"+2": 0.67, "+1": 0.21, "0": 0.52, "-1": 3.44, "-2": 6.55}, "formation_energy_with_fermi_level_in_mid_gap_eV": 0.52, "growth_for_these_energies": {"favours_the_defect": "most", "chemical_potentials_from_elements_at_0_K_eV": {"Al": 0.0, "Y": -2.9}, "in_equilibrium_with": ["solid Ba₅Al₂Se₈ (structure by analogy)", "solid BaAl₂Se₄ from the Materials Project"]}, "opposite_growth": {"chemical_potentials_from_elements_at_0_K_eV": {"Al": 0.0, "Y": -2.67}, "in_equilibrium_with": ["solid Ba₅Al₂Se₈ (structure by analogy)", "solid BaY₂Se₄ from the Materials Project"], "adds_to_formation_energy_eV": 0.22}, "unpaired_electrons": {"+1": 1, "0": 0}, "capture_of_a_carrier": {"charge_before": 1, "captures": "electron", "zero_phonon_line_eV": 2.22, "relaxation_energy_eV": 0.81, "mean_phonon_energy_meV": 22, "huang_rhys_factor": 36.6, "classical_barrier_to_nonradiative_capture_eV": 0.62, "emission_peak_if_radiative_eV": 1.41, "emission_width_at_300_K_eV": 0.5}}, "structure": {"cell": {"a": 7.293, "b": 8.683, "c": 9.424, "alpha": 103.57, "beta": 102.9, "gamma": 107.46}, "sites": [["Ba", "2i", 0.1308, 0.4759, 0.2893], ["Ba", "2i", 0.1627, 0.991, 0.2951], ["Y", "2i", 0.4977, 0.2295, 0.998], ["Al", "2i", 0.3044, 0.3717, 0.6899], ["Se", "2i", 0.008, 0.7582, 0.5057], ["Se", "2i", 0.2037, 0.9108, 0.9453], ["Se", "2i", 0.2117, 0.4076, 0.9252], ["Se", "2i", 0.4815, 0.6499, 0.6876], ["Se", "2i", 0.488, 0.1866, 0.6852]], "relaxed_in": "r²SCAN+rVV10", "starting_structure": "a guess, made by putting other elements into another crystal's structure, and relaxing or resizing it with learned potentials"}, "ground_state": {"method": "r²SCAN+rVV10", "program": "our DFT code", "energy_above_hull_meV_per_atom": 0, "magnetic_order": "none"}, "notes_on_the_results": {"notes": ["Aligned by the mean electrostatic potential, HSE06's valence-band top lies 0.30 eV below r²SCAN+rVV10's, and its conduction-band bottom 0.17 eV above r²SCAN+rVV10's, whose gap is 2.06 eV with the supercell's settings. Unless it is said below, a deep level stays put while those edges move, so its depth changes by that edge's shift.", "At the level (+1/0) the hole is localised on a pair of Se that were 3.88 Å apart. Its energy is taken from the orbital that it empties, in the distorted cell with that orbital filled, since r²SCAN would spread it out, and moves with the valence-band top from r²SCAN to HSE06. No negative state was found to be stable in the gap (though the crossing (0/−1) lies only 0.39 eV inside the conduction band).", "At a charge of 0, it has 4 Se at 2.40 to 2.46 Å, where Y had 6 Se at 2.80 to 3.03 Å (of which 2 Se are now 3.81 to 3.88 Å away), and lies 0.6 Å off the site. At a charge of +1 the defect has the localised hole. It is shared by two Se, which close from 3.88 to 3.19 Å and hold 44% and 35% of its orbital.", "At a charge of +2 it or the atoms near it can rearrange, but the best such structure that was found misses being stable by 0.46 eV where it comes nearest: it has 4 Se at 2.40 to 2.44 Å, where Y had 6 Se at 2.80 to 3.03 Å (of which 2 Se are now 3.46 to 3.94 Å away), and lies 0.8 Å off the site, and one Se atom has moved 2.9 Å off its site, and two Se have formed a bond of 2.48 Å.", "At a charge of +1 the defect can capture an electron from the conduction-band bottom, which frees 2.22 eV. The atoms then move, by 6.7 amu^½ Å in mass-weighted distance, and give 0.81 eV to phonons, so the emission peaks at 1.41 eV. Of that relaxation, 0.16 eV is the correction for the cell's size, mostly for the ions' polarisation beyond it. The motion and its forces are only those within the cell. By the forces that set off that motion, the phonons' mean energy is 22 meV, and so the Huang–Rhys factor is 37. That makes the band 0.32 eV wide at half its height in the cold, and 0.50 eV at 300 K. The two states' parabolas cross 0.62 eV up, which is the classical barrier to capture without light. Any error in HSE06's gap passes into these energies. Stiff modes rule the phonons' mean energy, so the Huang–Rhys factor is a lower bound. In our tests in GaN, this method's emission peaks were 0.15 to 0.9 eV too low."]}, "run_times": {"this_property": ["Our DFT code, r²SCAN single point (18 atoms, 24 k-points): 19 s on 4 vCPUs (AMD EPYC).", "Our DFT code, r²SCAN single point (18 atoms, 80 k-points): 17 s on 16 vCPUs (AMD EPYC).", "Our DFT code, r²SCAN single point with band energies, 3 runs (18 atoms, 24 k-points): from 10 s (bands at 14 k-points) to 22 s (bands at 93 k-points) on 16 vCPUs (AMD EPYC), summing to 44 s.", "Our DFT code, HSE06 single point with band energies (18 atoms, 24 k-points, bands at 1 k-point): 3.9 min on 32 vCPUs (Intel Xeon).", "Our DFT code, r²SCAN single point with band energies (18 atoms, 36 k-points, bands at 4 k-points): 8 s on 16 vCPUs (AMD EPYC).", "Our DFT code, r²SCAN DFPT Γ-point phonons, permittivity and Born charges with their ground state (18 atoms, 36 k-points, further k-points of its own for the field's response): 94 s on 16 vCPUs (AMD EPYC).", "pydefect, finite-size charge corrections, 31 runs: 2 to 4 s each on 4 vCPUs, summing to 84 s.", "Its runs, timed or not, include those on the perfect crystal, and any on an element, but not those behind its hull of competing phases."]}}